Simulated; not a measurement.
{"formula": "NaB3O5", "space_group": "P2_1/c", "property": "relaxed structure and ground state", "method": {"name": "revPBE", "program": "dft", "in_general": "The crystal is relaxed with density functional theory in a plane-wave PAW code, using revPBE, a GGA functional, with spin. DFT starts from a learned potential's guess (PET-MAD or PET-OMat) where that lies near the starting structure, and from the starting structure too where the guess goes far. A few collinear magnetic orders are tried wherever a moment survives, and the relaxation keeps the starting symmetry unless such an order lowers it. All this is at 0 K, for perfectly ordered crystals, without zero-point energy, spin–orbit coupling, a Hubbard U or long-range dispersion forces."}, "values": {"volume_Å3_per_atom": 12.11, "density_g_per_cm3": 2.06, "formation_energy_eV_per_atom": -2.281, "band_gap_eV": 5.34, "least_direct_gap_eV": 5.34, "magnetic_order": "none"}, "structure": {"cell": {"a": 9.484, "b": 11.162, "c": 12.358, "beta": 91.74}, "sites": [["Na", "4e", 0.0547, 0.1595, 0.2175], ["Na", "4e", 0.3875, 0.0923, 0.081], ["Na", "4e", 0.3961, 0.6325, 0.0671], ["B", "4e", 0.0089, 0.2235, 0.9214], ["B", "4e", 0.1474, 0.6054, 0.4664], ["B", "4e", 0.2012, 0.6234, 0.6656], ["B", "4e", 0.2418, 0.1558, 0.4652], ["B", "4e", 0.27, 0.1171, 0.6771], ["B", "4e", 0.2762, 0.5434, 0.8485], ["B", "4e", 0.3159, 0.5408, 0.3159], ["B", "4e", 0.3469, 0.1723, 0.8599], ["B", "4e", 0.3529, 0.7428, 0.7917], ["O", "4e", 0.0262, 0.6782, 0.4765], ["O", "4e", 0.063, 0.6837, 0.6704], ["O", "4e", 0.1105, 0.1913, 0.4072], ["O", "4e", 0.1764, 0.5744, 0.3621], ["O", "4e", 0.2132, 0.5241, 0.748], ["O", "4e", 0.2242, 0.1634, 0.5813], ["O", "4e", 0.2244, 0.5705, 0.5572], ["O", "4e", 0.291, 0.5019, 0.2011], ["O", "4e", 0.2895, 0.0346, 0.4331], ["O", "4e", 0.293, 0.2048, 0.7581], ["O", "4e", 0.3121, 0.7164, 0.6872], ["O", "4e", 0.3402, 0.6561, 0.8727], ["O", "4e", 0.3607, 0.244, 0.4411], ["O", "4e", 0.386, 0.0551, 0.8813], ["O", "4e", 0.4098, 0.6472, 0.3197]], "relaxed_in": "revPBE", "starting_structure": "a measured one from the Crystallography Open Database", "before_relaxation": {"space_group": "P2_1/c", "cell": {"a": 8.99, "b": 11.033, "c": 12.107, "beta": 90.5}, "sites": [["Na", "4e", 0.0594, 0.161, 0.2141], ["Na", "4e", 0.3858, 0.0949, 0.0805], ["Na", "4e", 0.3992, 0.63, 0.0638], ["B", "4e", 0.0154, 0.2197, 0.9165], ["B", "4e", 0.1452, 0.6018, 0.4649], ["B", "4e", 0.2049, 0.6195, 0.6643], ["B", "4e", 0.2488, 0.1577, 0.4641], ["B", "4e", 0.2773, 0.1189, 0.6741], ["B", "4e", 0.286, 0.5403, 0.8471], ["B", "4e", 0.3214, 0.5399, 0.3115], ["B", "4e", 0.3603, 0.1726, 0.8572], ["B", "4e", 0.3601, 0.7412, 0.7882], ["O", "4e", 0.0177, 0.6729, 0.4795], ["O", "4e", 0.0598, 0.6797, 0.6742], ["O", "4e", 0.1157, 0.1913, 0.4008], ["O", "4e", 0.1735, 0.5718, 0.3593], ["O", "4e", 0.221, 0.5198, 0.7472], ["O", "4e", 0.2231, 0.1664, 0.5803], ["O", "4e", 0.2273, 0.5677, 0.5546], ["O", "4e", 0.2973, 0.5009, 0.1969], ["O", "4e", 0.3031, 0.0365, 0.4326], ["O", "4e", 0.3084, 0.2056, 0.7545], ["O", "4e", 0.3193, 0.7147, 0.6837], ["O", "4e", 0.3477, 0.6555, 0.8709], ["O", "4e", 0.3723, 0.2457, 0.4408], ["O", "4e", 0.3953, 0.0541, 0.8796], ["O", "4e", 0.4169, 0.6472, 0.3163]]}}, "measured": ["The calculation began from the structure of COD 2107353 (Krogh-Moe, Acta Crystallographica Section B, 1972)."], "notes_on_the_results": {"notes": ["Relaxed NaB₃O₅: space group P2_1/c, 108 atoms in the primitive cell, 12.11 Å³ per atom, 2.06 g/cm³", "Neighbours: Na1 has 7 O at 2.41 to 3.08 Å [2 more O at 3.65 to 3.69 Å]. Na2 has 7 O at 2.33 to 3.14 Å [1 more O at 3.29 Å]. Na3 has 7 O (5 at 2.40 to 2.67 and 2 at 3.13 to 3.18 Å) [2 more O at 3.69 Å]. B1, B2, B5, B6, B8 and B9 have 3 O at 1.35 to 1.42 Å. B3, B4 and B7 have 4 O at 1.45 to 1.53 Å. O1, O2, O3, O4, O7, O8, O11, O12 and O15 have 2 B at 1.37 to 1.50 Å (118 to 135° apart) and 1 Na at 2.33 to 2.56 Å. O5 and O9 have 2 B at 1.36 to 1.51 Å (121 to 140° apart) and 2 Na (1 at 2.56 to 2.67 and 1 at 2.98 to 3.18 Å). O6 has 2 B at 1.35 and 1.45 Å (143° apart) and 2 Na at 3.08 and 3.14 Å. O10 has 2 B at 1.39 and 1.41 Å (120° apart) and 1 Na at 2.75 Å. O13 and O14 have 2 B at 1.37 to 1.53 Å (118 to 122° apart) and 2 Na at 2.50 to 2.73 Å. The shortest Na–B distance is 2.88 Å and Na–Na 3.61 Å.", "Formation energy: −2.281 eV per atom, from bcc Na (space group Im-3m), α-rhombohedral B (space group R-3m) and O₂ molecules.", "Magnetism: no moments survive from a start with parallel spins.", "Band gap (revPBE): 5.34 eV, direct, at Γ. The valence bands are as high at the zone-boundary point k = (0.5, 0, 0), to within 0.01 eV. Here k is in the reciprocal axes of the conventional cell."]}, "run_times": {"this_calculation": ["The learned potential PET-MAD, first guess at the structure, which DFT may not use (108 atoms): 37 s on 4 vCPUs (Intel Xeon).", "revPBE single point, 2 runs (108 atoms): 24 s (36 k-points) and 43 s (12 k-points, spin-polarised) on 16 vCPUs (AMD EPYC).", "revPBE relaxation, 2 runs (108 atoms): 24 s (8 k-points, 2 steps) and 2.5 min (12 k-points, 9 steps) on 16 vCPUs.", "revPBE single point with band energies, 2 runs (108 atoms, 8 k-points): 49 s (bands at 20 k-points) and 1.8 min (bands at 56 k-points) on 16 vCPUs (Intel Xeon).", "Together these used 1.8 vCPU-hours."]}}